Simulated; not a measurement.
{"formula": "Sr3LaZn4", "space_group": "P4/mmm", "property": "Bader charges", "method": {"name": "r²SCAN, with Bader's analysis of the density", "program": "our DFT code", "known_error": "In our tests on over 100 crystals, our DFT code's and VASP's mean charges of an element differed by 0.01 e in the median, and by about 0.3 e at most, in perchlorates, where our DFT code's match a calculation with all the electrons."}, "notes": ["Sites are numbered by element in the order of the structure's list, and are given only where an element's atoms differ by 0.05 e or more.", "A Bader charge is not an oxidation state: in a salt it's usually smaller, and in an alloy it also counts how the atoms share the space.", "Our own script averages the atoms' charges, and gives any maximum of the density on a bond between two like atoms of a non-metal or metalloid to those atoms.", "Electrons between the atoms, as in an electride, count as an atom's unless the density has a maximum there."], "caution": "The crystal's structure or ground state is in some doubt; see the notes after the results.", "values": {"mean_charges_e": {"Sr": 1.23, "La": 1.12, "Zn": -1.2}, "charges_of_unlike_sites_e": {"Zn1": -1.24, "Zn2": -1.17}, "mean_basin_volumes_Å3": {"Sr": 21.9, "La": 26.4, "Zn": 33.9}}, "structure": {"cell": {"a": 3.848, "c": 15.394}, "sites": [["Sr", "1a", 0, 0, 0], ["Sr", "2g", 0, 0, 0.2534], ["La", "1b", 0, 0, 0.5], ["Zn", "2h", 0.5, 0.5, 0.1249], ["Zn", "2h", 0.5, 0.5, 0.3868]], "relaxed_in": "r²SCAN", "starting_structure": "a calculated one from the Alexandria database"}, "ground_state": {"method": "r²SCAN", "program": "our DFT code", "energy_above_hull_meV_per_atom": 42, "magnetic_order": "ferromagnetic", "kind_of_order_is_decided_in_this_method": false}, "notes_on_the_results": {"notes": ["The remaining notes are on the crystal's structure and ground state.", "The magnetic order is undecided, since a rougher run with opposed spins, which are slight within the atomic spheres, ended near or below parallel spins and wasn't followed up. DFT often gives a metal weak moments that the real one lacks, so this one's may not be real."]}, "run_times": {"this_property": ["Our DFT code, r²SCAN single point with Bader charges (8 atoms, 392 k-points, spin-polarised): 65 s on 4 vCPUs (AMD EPYC)."]}}